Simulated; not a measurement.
{"fragment": "cyclo[C(CH2CH3)(O)CHCHCHCHCH]", "formula": "C8H10O", "face": "Mo(321)", "about": "Part of a network of reactions for the thermal atomic layer deposition of Mo on itself. The slab was cut from the crystal at rev-vdW-DF2's lattice (a = 3.149 Å), and is 8.2 Å thick, with its lowest 45% of atoms held. It has narrow (110) terraces, between close-packed steps. In rev-vdW-DF2's tests of this slab with Cl, CO and an adatom, a finer k-mesh than the energies' moved an energy of adsorption by up to 0.02 eV (0.9%), a wider cell (where the site was the same) by 0.010 eV (0.5%), and more held layers by 0.007 eV (0.4%), where the percentages are of those energies' mean size.", "method": "Plane-wave PAW DFT. rev-vdW-DF2 made the structures and vibrations, from starts that learned potentials proposed, and r²SCAN+rVV10, optB88-vdW and RPBE are single points on those structures. optB88-vdW is close kin to rev-vdW-DF2, so their agreement shows little, and RPBE has no dispersion, so it binds large fragments too weakly. A star marks what is adsorbed. Each fragment is alone in its cell on a clean face, where a film that grows is crowded and rough. Energies are electronic, with no zero-point energy unless they say so. The slab is Mo66, with its lowest 30 atoms held, in a cell of 1.11 nm² by 27.5 Å, with a dipole correction. Its k-mesh is 2×2 shifted for structures and 3×3 for energies, which are extrapolated from a Gaussian smearing of 0.2 eV. Each energy had a search for lower electronic states. rev-vdW-DF2's also tested for a magnet, and the other methods have spin only where it found one. Free molecules and solids were relaxed in rev-vdW-DF2 too, in cells and meshes of their own, and each method has one cutoff for them and the slab. Atoms count as bonded within 1.22 times the sum of their covalent radii plus 0.1 Å, and hollows of different stacking aren't told apart. Wavenumbers are with the slab held still, so by the reduced mass the stretch of a bond to one of its atoms is too low, by up to about half where that atom is much the lighter.", "search": "The learned potential PET-MAD relaxed 112 starts, which were made by docking it at random sites. It then tried 96 changes to the lowest. Another learned potential relaxed 144 more starts. DFT relaxed 5 of the proposed structures.", "known_errors": ["Against 9 binding energies of H, O and small molecules on Ru, Rh and Ir, derived from measurements, the mean absolute error was 0.33 eV (29% of the mean size) in rev-vdW-DF2, 0.49 (43%) in r²SCAN+rVV10, 0.33 (29%) in optB88-vdW and 0.29 (25%) in RPBE. In rev-vdW-DF2, all of them were too strong. RPBE's error is mostly that of NH₃ and two alkanes, which it binds too weakly or not at all. In rev-vdW-DF2, 7 differences between them of over 0.2 eV (0.61 on average) were 25% off, and 100% had the right sign. So rev-vdW-DF2 missed our pass mark (0.2 eV and 25%, with differences under 50% off and 85% right in sign). Trends between faces are barely tested. No measured case had a halogen, a precursor or a large ligand, or was on Mo or a compound.", "A random 75 early fragments were searched again, about three times as hard and from another seed. In rev-vdW-DF2 that found a state over 0.1 eV lower (3% of a mean formation energy) in 6 of them, by at most 0.8 eV. The larger ones among them had had about 50 to 65 starts on PET-MAD, where later ones have 112."], "first_starts_that_became_something_else_on_PET-MAD": {"CH3CH2C(O)CHCHCHCHCH*": 11, "cyclo[C(CH2CH3)(O)CHCCHCHCH]* + H*": 6, "[CH3][CH2][C]12[CH][CH][CH][CH][CH]1[O]2*": 4, "[CH3][CH2][C]12[CH][CH][CH][C][CH]1[O]2* + H*": 3, "others": 10}, "formation_energy_eV": {"reaction": "8 CH4(g) + H2O(g) → cyclo[C(CH2CH3)(O)CHCHCHCHCH]* + 12 H2(g)", "rev-vdW-DF2": 4.59, "r²SCAN+rVV10": 5.26, "optB88-vdW": 4.62, "RPBE": 7.71, "range": "3.12 eV, 56% of their mean size (0.67 eV without RPBE)", "signs": "agree"}, "in_rev-vdW-DF2": {"bonded": "C to 1 Mo (×5); O to 2 Mo; C to 2 Mo", "bonds_to_the_slab_Å": {"C8–Mo(s)": [2.48], "O9–Mo(s)": [2.09, 2.1], "C10–Mo(s)": [2.34, 2.45], "C12–Mo(s)": [2.23], "C14–Mo(s)": [2.69], "C16–Mo(s)": [2.26], "C18–Mo(s)": [2.38]}, "own_bonds_Å": {"C1–C5": 1.53, "C5–C8": 1.54, "C8–O9": 1.49, "C8–C10": 1.56, "C10–C12": 1.46, "C12–C14": 1.44, "C14–C16": 1.44, "C8–C18": 1.53, "C16–C18": 1.44}, "bader_charge_e": -1.55, "bader_charges_e": {"C1": 0.03, "C5": 0.06, "C8": 0.39, "O9": -1.06, "C10": -0.3, "C12": -0.2, "C14": -0.18, "C16": -0.17, "C18": -0.26}, "work_function_eV": {"clean": 4.45, "with_it": 3.88}, "d_band_centre_of_the_bonded_atoms_when_clean_eV": -0.17, "largest_move_of_a_slab_atom_Å": 0.16, "wavenumbers_cm-1": "70 76 102 120 162 176 194 246 267 344 394 421 461 496 508 526 567 589 644 662 697 731 783 822 835 899 904 928 939 992 1025 1043 1059 1068 1091 1141 1230 1253 1293 1307 1317 1360 1367 1376 1415 1448 1451 2868 2932 2948 2949 2971 3003 3011 3016 3018 3044", "poses_and_their_eV_above_it_on_the_structures_mesh": [["C to 1 Mo (×5); O to 2 Mo; C to 2 Mo", 0.0], ["C to 1 Mo (×4); O to 2 Mo; C to 2 Mo", 0.02], ["C to 1 Mo (×3); O to 2 Mo; C to 2 Mo (×3)", 0.03], ["O to 3 Mo; C to 1 Mo (×3); C to 2 Mo (×2)", 0.18], ["O to 3 Mo; C to 1 Mo (×3); C to 2 Mo (×2)", 0.2]], "structure_Å": "C1 0.00 0.00 3.98; H2 -0.16 0.12 5.06; H3 -0.23 0.96 3.49; H4 -0.72 -0.75 3.63; C5 1.44 -0.42 3.71; H6 1.65 -1.41 4.15; H7 2.14 0.29 4.17; C8 1.81 -0.51 2.22; O9 1.65 0.86 1.66; C10 3.32 -0.86 2.04; H11 3.95 -0.18 2.62; C12 3.70 -2.27 2.11; H13 4.51 -2.61 2.77; C14 2.74 -3.23 1.62; H15 2.97 -4.30 1.75; C16 1.35 -2.88 1.46; H17 0.60 -3.68 1.49; C18 0.95 -1.50 1.44; H19 -0.14 -1.34 1.58; Mo(s) 2.74 0.16 0.02; Mo(s) 0.66 1.91 0.13; Mo(s) 4.53 -1.77 0.11; Mo(s) 3.63 -4.21 -0.72; Mo(s) 1.64 -2.28 -0.70"}, "run_times": ["a search for a fragment's poses with the learned potential PET-MAD (85 atoms): 673 s on 16 vCPUs (AMD EPYC).", "relaxations with a learned potential, and not DFT (85 atoms): 32 s on one shared H100.", "rev-vdW-DF2 relaxation of a slab, 6 runs (66 to 85 atoms): 29 to 423 s each on 16 vCPUs (AMD EPYC, Intel Xeon).", "rev-vdW-DF2 single point on a slab, with a search for lower electronic states, 4 runs (66 to 85 atoms): 27 to 496 s each on 16 vCPUs (AMD EPYC).", "r²SCAN+rVV10 single point on a slab, with a search for lower electronic states, 2 runs (66 to 85 atoms): 185 to 224 s each on 16 vCPUs (AMD EPYC).", "optB88-vdW single point on a slab, with a search for lower electronic states, 2 runs (66 to 85 atoms): 40 to 66 s each on 16 vCPUs (AMD EPYC).", "RPBE single point on a slab, with a search for lower electronic states, 2 runs (66 to 85 atoms): 35 to 84 s each on 16 vCPUs (AMD EPYC, Intel Xeon).", "rev-vdW-DF2 force constants of an adsorbate by finite differences in the DFT code, 4 runs (85 atoms): 368 to 1,651 s each on 16 vCPUs (AMD EPYC, Intel Xeon)."]}